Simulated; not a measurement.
{"formula": "CsLiNpO3", "space_group": "Cmcm", "property": "electric field gradients and quadrupole couplings", "method": {"name": "r²SCAN+U (U = 1 eV on Np)", "program": "dft", "known_error": "In our tests on 74 crystals, none a known magnet or with a U, 83 quadrupole couplings lay typically 10% from the measured ones, but small ones can be far off, and in four salts with nearly degenerate d orbitals Fe's Mössbauer splittings were mostly 1.6 to 3 times too large."}, "notes": ["The gradients are for atoms at rest. Vzz is the tensor's principal value of largest size. A coupling is the size of eQVzz/h, for the isotope's tabulated quadrupole moment Q (Stone, IAEA, INDC(NDS)-0833, 2021). A site's number counts its element's sites in the structure's order.", "Spin–orbit coupling is left out, which can move the gradients at and beside Np. In our tests it moved some heavy elements' by next to nothing, and Bi's in Bi₂Se₃ by over half.", "The gradients are those of the magnetic state, whose order, uneven filling of the orbitals or slight distortion can give a site a gradient or an asymmetry that the structure's symmetry forbids. Where it makes a site's atoms differ, the largest is given. An NQR line leaves out the hyperfine field of that order, which would split it.", "The remaining notes are on the crystal's structure and ground state.", "The ground state's moments on neptunium are the spins alone, without the orbital moments that spin–orbit coupling brings. The real moments on neptunium, and their order, may be quite different, or they may vanish.", "r²SCAN+U can choose the wrong magnetic order, or give one to a crystal that really has none."], "caution": "Some of these results are doubtful; see the notes after them.", "values": {"sites": {"Cs": {"Vzz_1e21_V_per_m2": 10.4, "asymmetry": 0.26, "isotope": "133Cs", "quadrupole_coupling_size_MHz": 0.865, "highest_NQR_line_MHz": 0.184}, "Li": {"Vzz_1e21_V_per_m2": -0.154, "asymmetry": 0.89, "Vzz_axis": "along c", "isotope": "7Li", "quadrupole_coupling_size_MHz": 0.149, "highest_NQR_line_MHz": 0.084}, "Np": {"Vzz_1e21_V_per_m2": null}, "O1": {"Vzz_1e21_V_per_m2": 0.092, "asymmetry": 0.17, "isotope": "17O", "quadrupole_coupling_size_MHz": 0.057, "highest_NQR_line_MHz": 0.017}, "O2": {"Vzz_1e21_V_per_m2": 0.46, "asymmetry": 0.74, "isotope": "17O", "quadrupole_coupling_size_MHz": 0.285, "highest_NQR_line_MHz": 0.079}}}, "structure": {"cell": {"a": 3.576, "b": 13.108, "c": 8.978}, "sites": [["Cs", "4c", 0, 0.2667, 0.25], ["Li", "4c", 0, 0.5461, 0.25], ["Np", "4a", 0, 0, 0], ["O", "4c", 0, 0.9717, 0.25], ["O", "8f", 0, 0.3995, 0.5519]], "relaxed_in": "r²SCAN+U (U = 1 eV on Np)", "starting_structure": "a calculated one from the Alexandria database"}, "ground_state": {"method": "r²SCAN+U", "program": "dft", "energy_above_hull_meV_per_atom": 0, "magnetic_order": "antiferromagnetic"}, "notes_on_the_results": {"notes": ["In 10²¹ V/m², Vzz comes out as +58.0 (asymmetry 0.58) at Np. That isn't given as a value, since the f shell may be partly filled, and this calculation can't be relied on for which of its orbitals are filled.", "Where the asymmetry is near 1, Vzz's sign and axis say little.", "The remaining notes are on the crystal's structure and ground state.", "The electrons with a U may settle in several states, and this is the lowest that a search found in this cell."]}, "run_times": {"this_property": ["r²SCAN+U single point with electric field gradients (12 atoms, 270 k-points, spin-polarised): 75 s on 16 vCPUs (Intel Xeon)."]}}